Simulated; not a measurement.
{"formula": "Sr2Sn(Se4)(OH)6·6H2O", "space_group": "P-1", "property": "surface energy and band edges", "of": {"face": "(0 1 -1)", "termination": "Se, with O at 0.12 Å beneath it as cut"}, "method": {"name": "r²SCAN+rVV10 on a slab", "program": "dft"}, "notes": ["The cut parts a slightly buckled plane of atoms, and a face that ends in the whole plane can have very different values.", "The slab is bare and stoichiometric. A learned potential (PET-OMat) chose its cut and starting positions, from which r²SCAN+rVV10 relaxed it.", "The values leave out spin–orbit coupling."], "caution": "Some of these results are doubtful; see the notes after them.", "values": {"surface_energy_J_per_m2": null, "ionisation_energy_eV": null, "electron_affinity_eV": null}, "structure": {"cell": {"a": 5.903, "b": 8.368, "c": 9.376, "alpha": 96.87, "beta": 104.98, "gamma": 110.17}, "sites": [["Sr", "2i", 0.3358, 0.7035, 0.9626], ["Sn", "1a", 0, 0, 0], ["O", "2i", 0.1266, 0.8437, 0.1278], ["O", "2i", 0.1446, 0.6363, 0.665], ["O", "2i", 0.1592, 0.4954, 0.1374], ["O", "2i", 0.2583, 0.9888, 0.8928], ["O", "2i", 0.2895, 0.2256, 0.142], ["O", "2i", 0.3052, 0.3822, 0.8575], ["H", "2i", 0.0126, 0.3559, 0.3925], ["H", "2i", 0.1337, 0.2997, 0.8531], ["H", "2i", 0.2176, 0.9053, 0.2329], ["H", "2i", 0.2049, 0.9813, 0.7845], ["H", "2i", 0.2235, 0.3997, 0.1384], ["H", "2i", 0.2377, 0.5644, 0.2417], ["H", "2i", 0.2529, 0.6586, 0.6009], ["H", "2i", 0.3159, 0.2311, 0.2501], ["H", "2i", 0.3081, 0.3681, 0.7531], ["Se", "2i", 0.215, 0.0087, 0.5155], ["Se", "2i", 0.4105, 0.3062, 0.5212]], "relaxed_in": "r²SCAN+rVV10", "starting_structure": "a calculated one from the Materials Project", "slab": {"atoms": 74, "thickness_A": 13.1, "surface_cell": {"a": 5.9, "b": 10.55, "gamma": 93.2}}}, "ground_state": {"method": "r²SCAN+rVV10", "program": "dft", "energy_above_hull_meV_per_atom": 0, "magnetic_order": "none"}, "notes_on_the_results": {"notes": ["More than 3.5 Å below the face, neighbouring atoms move 0.7 Å against each other as the slab relaxes, so it may no longer be a piece of this crystal. So its figures are unreliable, and none is given as a value.", "The cut breaks 6.4 Sr–O (2.67 to 2.71 Å), 4.8 Se–Se (2.34 to 2.43 Å) and 3.2 O–H (1.00 Å) bonds per nm², besides 3.2 H···Se (2.69 Å) hydrogen bonds, for the two new faces together.", "The remaining notes are on the crystal's structure and ground state.", "At its size, the gap in r²SCAN+rVV10 is typically 20 to 40% too narrow, by our tests, and can be under half the real one."], "on_the_method": {"known_error": "None applies, since it gives no value."}}, "run_times": {"this_property": ["The learned potential PET-OMat, first guess at the structure, which DFT may not use (37 atoms): 19 s on 4 vCPUs (AMD EPYC).", "The learned potential PET-OMat, screening and relaxations of candidate slabs, 4 runs: from 5.3 min (at most 128 atoms, 1 face) to 21 min (at most 200 atoms, 2 faces) on 16 vCPUs, summing to 51 min.", "r²SCAN+rVV10 relaxation in a fixed cell, 5 runs (cell with vacuum): from 50 s (74 atoms, 12 k-points, 10 steps) to 89 s (111 atoms, 9 k-points, 7 steps) on 16 vCPUs, summing to 5.6 min.", "r²SCAN+rVV10 single point, 10 runs: from 8 s (37 atoms, 75 k-points) to 73 s (111 atoms, 12 k-points, cell with vacuum) on 16 vCPUs, summing to 4.7 min.", "r²SCAN+rVV10 single point with band energies, 4 runs: from 10 s (37 atoms, 48 k-points, bands at 1 k-point) to 90 s (111 atoms, 12 k-points, bands at 17 k-points, cell with vacuum) on 16 vCPUs, summing to 2.8 min.", "HSE06 single point (37 atoms, 48 k-points): 20 s on 32 vCPUs (AMD EPYC).", "HSE06 single point, 2 runs (74 atoms, cell with vacuum): 58 s (4 k-points) and 1.8 min (6 k-points) on 16 vCPUs.", "Together these used 18 vCPU-hours.", "These runs were for 3 cuts of its faces together."]}}